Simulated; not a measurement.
{"formula": "RbZnSnCl5", "space_group": "C2/c", "property": "Mössbauer parameters", "of": {"nucleus": "119Sn"}, "method": {"name": "r²SCAN+rVV10", "program": "dft", "known_error": "In our tests its isomer shifts missed 27 measured ones by 0.12 mm/s on average, and its splittings were typically a quarter off, and too large for tin(II)."}, "notes": ["The parameters are for atoms at rest. Velocities are for the γ ray of 23.87 keV. The splitting has the sign of eQVzz, for the excited level's tabulated quadrupole moment Q of −132 mb (Stone, IAEA, INDC(NDS)-0833, 2021).", "The isomer shift is against CaSnO₃ or SnO₂, from the density at the nucleus by a straight line that is fitted to the measured shifts of 27 sites. How well it ranks similar crystals hasn't been tested.", "Spin–orbit coupling is left out, which can move the gradients at and beside Sn. In our tests it moved some heavy elements' by next to nothing, and Bi's in Bi₂Se₃ by over half.", "The remaining notes are on the crystal's structure and ground state.", "The gap of a halide in r²SCAN+rVV10 is typically 25 to 35% too narrow, by our tests."], "values": {"sites": {"Sn": {"isomer_shift_mm_per_s": 4.37, "quadrupole_splitting_mm_per_s": 0.85, "Vzz_1e21_V_per_m2": -10.2, "asymmetry": 0.16, "Vzz_axis": "towards a neighbouring Cl"}}}, "structure": {"cell": {"a": 8.986, "b": 12.256, "c": 9.641, "beta": 113.86}, "sites": [["Rb", "4e", 0, 0.3567, 0.25], ["Zn", "4e", 0, 0.6866, 0.25], ["Sn", "4a", 0, 0, 0], ["Cl", "4e", 0, 0.0998, 0.25], ["Cl", "8f", 0.1211, 0.2119, 0.6291], ["Cl", "8f", 0.1741, 0.422, 0.9396]], "relaxed_in": "r²SCAN+rVV10", "starting_structure": "a calculated one from the Alexandria database"}, "ground_state": {"method": "r²SCAN+rVV10", "program": "dft", "energy_above_hull_meV_per_atom": 50, "magnetic_order": "none"}, "notes_on_the_results": {"notes": ["By Löwdin's projections, Sn's valence shell holds 1.95 s and 1.29 p electrons, of which the p orbital along the axis of Vzz holds 0.48 electrons, and the two across it 0.41 each on average. These counts move charge from anions to cations, so they compare only between sites with like neighbours, and to about 0.03 electron. In our tests an imbalance of under 0.2 electron followed the gradient poorly. In a few test crystals an s electron was worth about +3.6 mm/s of shift, and a p electron −0.4."]}, "run_times": {"this_property": ["r²SCAN+rVV10 single point with electric field gradients (16 atoms, 84 k-points): 17 s on 16 vCPUs (Intel Xeon).", "r²SCAN+rVV10 single point (16 atoms, 84 k-points): 22 s on 16 vCPUs (Intel Xeon).", "Together these used 10 vCPU-minutes."]}}